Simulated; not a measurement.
{"formula": "CaMg2As2", "space_group": "P-3m1", "property": "point defect", "of": {"defect": "Se on As's site"}, "method": {"name": "r²SCAN supercell at one k-point, searched from several starting structures in PBEsol, corrected for its size, and set against HSE06's band edges", "program": "VASP 6.6.1, with our DFT code for the band edges and the permittivity, and pydefect 0.10.1 for the correction"}, "notes": ["Charges from +1 to −1 were calculated, in a supercell of 50 atoms whose images lie 10.4 Å apart. There, at one mean-value k-point, away from Γ, VASP relaxed ten defect structures with PBEsol, and then, with r²SCAN, the best at each charge that the defect held. A relaxation stops, often at its first step in the second functional, once it is predicted to gain under 4 meV more in the first or 8 meV in the second, and that gain is counted. One that runs out of steps may have up to 50 meV left. The size correction (after Kumagai and Oba) uses a static permittivity of 13.2 to 15.6 by axis.", "Only the nearest neighbours are listed, so longer bonds may be left out.", "The remaining notes are on the crystal's structure and ground state.", "The gap in r²SCAN is typically 20 to 30% too narrow, by our tests."], "caution": "Some of these results are doubtful; see the notes after them.", "structure": {"cell": {"a": 4.347, "c": 7.117}, "sites": [["Ca", "1a", 0, 0, 0], ["Mg", "2d", "1/3", "2/3", 0.3662], ["As", "2d", "1/3", "2/3", 0.7492]], "relaxed_in": "r²SCAN", "starting_structure": "a measured one from the Crystallography Open Database"}, "values": {"host_band_gap_eV": 1.91, "stable_charges": [1, 0], "transition_levels": [{"charges": "+1/0", "above_valence_band_eV": 1.88, "below_conduction_band_eV": 0.03, "kind": "shallow donor"}], "formation_energy_with_fermi_level_at_valence_band_top_eV": {"+1": -0.78, "0": 1.1}, "formation_energy_with_fermi_level_in_mid_gap_eV": 0.17, "growth_for_these_energies": {"favours_the_defect": "most", "chemical_potentials_from_elements_at_0_K_eV": {"Se": -2.95, "As": -1.99}, "in_equilibrium_with": ["elemental Mg", "solid CaSe from the Materials Project", "solid MgSe from the Materials Project"]}}, "ground_state": {"method": "r²SCAN", "program": "our DFT code", "energy_above_hull_meV_per_atom": 0, "magnetic_order": "none"}, "notes_on_the_results": {"notes": ["Aligned by the mean electrostatic potential, HSE06's valence-band top lies 0.21 eV below r²SCAN's, and its conduction-band bottom 0.04 eV above r²SCAN's, whose gap is 1.66 eV with the supercell's settings. Unless it is said below, a deep level stays put while those edges move, so its depth changes by that edge's shift.", "The level (+1/0) is shallow: no deeper state of its electron was found by a search that began in PBEsol, and a hydrogen-like model with a calculated band mass of 0.39 free-electron masses binds it by roughly 0.028 eV.", "At a charge of +1, it has 4 Mg at 2.70 to 2.76 Å and 3 Ca at 3.20 Å, where As had 4 Mg at 2.64 to 2.73 Å and 3 Ca at 3.08 Å.", "At a charge of −1 the extra electrons spread widely from each of the search's usual starting structures that settled in PBEsol, whose conduction band lies too low. So four distorted starting structures were relaxed again at a k-point where that band lies 0.43 eV higher. None gave a settled structure with those electrons localised in the gap. A DX centre isn't ruled out.", "With the Fermi level less than 0.78 eV above the valence-band top its energy is below zero, so it would form until it had pushed the Fermi level back."], "on_the_method": {"known_error": "Twenty donors' levels were 0.15 eV from measured ones on average, but the seven deeper than 0.1 eV were 0.4 off and the worst 1.4; formation energies were 0.5 eV off for Schottky and Frenkel pairs, nearly all in halides, and a like calculation of neutral oxygen vacancies was 0.8 eV off."}}, "run_times": {"this_property": ["Our DFT code, r²SCAN single point (5 atoms, 108 k-points): 4 s on 4 vCPUs (AMD EPYC).", "Our DFT code, HSE06 single point with band energies (5 atoms, 108 k-points, bands at 2 k-points): 23 s on 16 vCPUs (AMD EPYC).", "Our DFT code, r²SCAN single point with band energies (5 atoms, 196 k-points, bands at 4 k-points): 5 s on 4 vCPUs (AMD EPYC).", "Our DFT code, r²SCAN DFPT Γ-point phonons, permittivity and Born charges with their ground state (5 atoms, 144 k-points, 405-point k-mesh for the density and further k-points of its own for the field's response): 19 s on 16 vCPUs (AMD EPYC).", "pydefect, finite-size charge corrections, 9 runs: 2 s each on 4 vCPUs (AMD EPYC), summing to 18 s.", "Its runs, timed or not, include those on the perfect crystal, and any on an element, but not those behind its hull of competing phases."]}}